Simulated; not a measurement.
{"formula": "CsSnSbS3", "space_group": "P2_1/m", "property": "relaxed structure and formation energy", "method": {"name": "r²SCAN+rVV10", "program": "dft"}, "notes": ["The values with spin–orbit coupling rest on a further run, with no atom moved. All the others leave it out.", "The hull is built from a list of measured and predicted phases of these elements, in the same method. Most of those were relaxed by a learned potential and then loosely by DFT, which in a few left the potential's cell as it was.", "A label such as S1 counts that element's sites, in the structure's order.", "Our list of phases has no other structure of this formula, so none was compared.", "The gap in r²SCAN+rVV10 is typically 20 to 30% too narrow, by our tests."], "caution": "Some of these results are doubtful; see the notes after them.", "structure": {"cell": {"a": 7.121, "b": 4.038, "c": 12.172, "beta": 82.99}, "sites": [["Cs", "2e", 0.1923, 0.25, 0.1495], ["Sn", "2e", 0.7526, 0.25, 0.483], ["Sb", "2e", 0.3776, 0.25, 0.7844], ["S", "2e", 0.1152, 0.25, 0.678], ["S", "2e", 0.4547, 0.25, 0.3838], ["S", "2e", 0.7325, 0.25, 1.0871]], "relaxed_in": "r²SCAN+rVV10", "before_relaxation": {"source": "a calculated one from the Alexandria database", "space_group": "P2_1/m", "cell": {"a": 9.284, "b": 4.006, "c": 11.085, "beta": 94.68}, "sites": [["Cs", "2e", 0.1542, 0.25, 0.2367], ["Sn", "2e", 0.7561, 0.25, 0.4362], ["Sb", "2e", 0.4084, 0.25, 0.8629], ["S", "2e", 0.1244, 0.25, 0.6701], ["S", "2e", 0.5222, 0.25, 0.2877], ["S", "2e", 0.66, 0.25, 0.9635]]}}, "values": {"formation_energy_eV_per_atom": -0.737, "energy_above_hull_meV_per_atom": 40, "cohesive_energy_eV_per_atom": 3.45, "band_gap_eV": 1.46, "gap_is_direct": false, "least_direct_gap_eV": 1.47, "density_g_per_cm3": 4.49, "volume_Å3_per_atom": 28.95, "magnetic_order": "none", "formation_energy_with_spin_orbit_eV_per_atom": -0.73, "band_gap_with_spin_orbit_eV": 1.42, "least_direct_gap_with_spin_orbit_eV": 1.44, "dimensions_of_bonding": 3, "is_polar": false, "nearest_neighbours_Å": {"Sb–S": 2.4, "Sn–S": 2.57, "Cs–S": 3.45}, "neighbours": {"Cs": "7 S at 3.45 to 3.83 Å and 2 Sb at 3.83 Å", "Sn": "5 S (1 at 2.57, 2 at 2.88 and 2 at 2.89 Å)", "Sb": "5 S (1 at 2.40, 2 at 2.61 and 2 at 3.02 Å)", "S1": "1 Sb at 2.40 Å, 2 Sn at 2.89 Å and 2 Cs at 3.49 Å", "S2": "3 Sn (1 at 2.57 and 2 at 2.88 Å), 2 Sb at 3.02 Å and 1 Cs at 3.60 Å", "S3": "2 Sb at 2.61 Å (101° apart) and 4 Cs (1 at 3.45, 2 at 3.50 and 1 at 3.83 Å)"}, "lowest_mixture_of_other_formulas": [{"formula": "Cs2SnSb2S6", "space_group": "P-3", "share_of_atoms": 0.611, "formation_energy_eV_per_atom": -0.809, "structure_is_from": "Alexandria"}, {"formula": "CsSnS2", "space_group": "Pnma", "share_of_atoms": 0.222, "formation_energy_eV_per_atom": -1.012, "structure_is_from": "Alexandria"}, {"formula": "SnS", "space_group": "Pnma", "share_of_atoms": 0.111, "formation_energy_eV_per_atom": -0.522, "structure_is_from": "the Materials Project"}, {"formula": "Sb", "share_of_atoms": 0.056}], "energy_above_that_mixture_meV_per_atom": 40}, "notes_on_the_results": {"notes": ["DFT reaches this structure both by itself and after a learned potential has taken the relaxation's first steps. No distortion of lower symmetry was looked for, except any that an order of spins or orbitals brings, so the crystal may be unstable against one.", "The crystal's relaxation moved far from the starting structure.", "Through its 5 S, Sn shares edges with 4 Sn and 3 Sb, and corners with 2 Sb. Through its 5 S, Sb shares edges with 3 Sn and 2 Sb, and corners with 2 Sn. That count leaves out Cs.", "The crystal's strongest bonds, judged by their lengths, formed layers before its relaxation, and now form a three-dimensional network. A bond that joins them, Sn–S, has shortened from 4.62 to 2.88 Å.", "The formation energy is relative to bcc Cs, grey Sn, rhombohedral Sb and orthorhombic S₈.", "No moments survive from a start with parallel spins.", "The band gap is indirect, from a point near k = (0.49, 0.26, 0.5) to the zone-boundary point k = (0, 0, 0.5). The least direct gap lies at the zone-boundary point k = (0, 0, 0.5). Here k is in the reciprocal axes of the conventional cell."], "on_the_method": {"known_error": "On compounds with a large volume per atom in our tests, it missed measured formation enthalpies by 0.06 eV per atom and volumes by 1.7% on average. Its competing phases and elements may have used any of our builds. Put on one zero, their energies agreed within 0.13 meV per atom in nine of ten, but about one magnetic run in fifty ended in another state."}}, "run_times": {"relaxation_and_ground_state": ["The learned potential PET-MAD, first guess at the structure, which DFT may not use (12 atoms): 10 s on 4 vCPUs (Intel Xeon).", "r²SCAN+rVV10 single point, 3 runs (12 atoms): from 7 s (18 k-points) to 17 s (24 k-points, spin-polarised) on 4 vCPUs (Intel Xeon), summing to 41 s.", "r²SCAN+rVV10 single point (12 atoms, 135 k-points): 13 s on 16 vCPUs (Intel Xeon).", "r²SCAN+rVV10 relaxation, 4 runs (12 atoms): from 9 s (30 k-points, 2 steps) to 82 s (24 k-points, 29 steps) on 16 vCPUs (Intel Xeon), summing to 2.2 min.", "r²SCAN+rVV10 relaxation, 2 runs (12 atoms, 16 k-points): 21 s (2 steps) and 37 s (19 steps) on 4 vCPUs (Intel Xeon).", "r²SCAN+rVV10 single point with band energies, 3 runs (12 atoms, 30 k-points): from 9 s (bands at 43 k-points) to 13 s (bands at 26 k-points) on 16 vCPUs (Intel Xeon), summing to 34 s.", "r²SCAN+rVV10 single point with band energies (12 atoms, 30 k-points, bands at 15 k-points): 10 s on 4 vCPUs (Intel Xeon).", "r²SCAN+rVV10+SOC single point with band energies (12 atoms, 18 k-points, bands at 13 k-points): 17 s on 16 vCPUs (Intel Xeon).", "Together these used 60 vCPU-minutes."]}}